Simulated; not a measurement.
{"formula": "SnS2", "space_group": "P-3m1", "property": "point defect", "of": {"defect": "S vacancy"}, "method": {"name": "HSE06 supercell at one k-point, with the atoms relaxed from where r²SCAN+rVV10 left them after a search in PBEsol, and corrected for its size, with r²SCAN+rVV10's changes of energy in a larger supercell of 108 atoms", "program": "VASP 6.6.1, with our DFT code for the band gap and the permittivities, and pydefect 0.10.1 for the correction", "known_error": "Seven anion vacancies' levels were 0.5 eV from measured ones on average; those tests had no larger supercell and no relaxation in the hybrid."}, "notes": ["Charges from +2 to 0 were calculated, in a supercell of 54 atoms whose images lie 11.0 Å apart. There, at one mean-value k-point, away from Γ, VASP relaxed eight defect structures with PBEsol, and then, with r²SCAN+rVV10, the best at each charge that the defect held. A relaxation stops, often at its first step in the second functional, once it is predicted to gain under 4 meV more in the first or 8 meV in the second, and that gain is counted. One that runs out of steps may have up to 50 meV left. The size correction (after Kumagai and Oba) uses a static permittivity of 5.6 to 17.0 by axis.", "The remaining notes are on the crystal's structure and ground state.", "The gap in r²SCAN+rVV10 is typically 20 to 30% too narrow, by our tests."], "caution": "Some of these results are doubtful; see the notes after them.", "structure": {"cell": {"a": 3.661, "c": 5.965}, "sites": [["Sn", "1a", 0, 0, 0], ["S", "2d", "1/3", "2/3", 0.2455]], "relaxed_in": "r²SCAN+rVV10", "starting_structure": "a calculated one from the Materials Project"}, "values": {"host_band_gap_eV": 2.4, "stable_charges": [2, 0], "further_charges_may_be_stable": true, "transition_levels": [{"charges": "+2/0", "above_valence_band_eV": 1.56, "below_conduction_band_eV": 0.84}]}, "ground_state": {"method": "r²SCAN+rVV10", "program": "our DFT code", "energy_above_hull_meV_per_atom": 0, "magnetic_order": "none"}, "notes_on_the_results": {"notes": ["VASP then relaxed the perfect cell and three of the defect's structures in HSE06, on the same lattice but without dispersion forces. The perfect cell's atoms moved by up to 0.02 Å, which gained 0.11 eV, and the defect's structures were given the same moves beforehand. The valence-band top is the perfect cell's highest level, moved by r²SCAN's step from its k-point to the true top. The gap of 2.40 eV is HSE06's by our DFT code on r²SCAN's structure, plus the 0.08 eV by which relaxing widened it at the cell's k-point. These values leave out spin–orbit coupling, which hardly changes the ground state's gap.", "With r²SCAN+rVV10, VASP also relaxed the states that are stable or nearly so in a larger supercell, of 108 atoms whose images lie 14.0 Å apart, and corrected them likewise. That changed their energies by −0.27 eV at +2, +0.03 eV at +1 and +0.19 eV at 0. HSE06 wasn't run in that cell, and its energies at those charges are given the same changes.", "As the Fermi level rises through the gap, the defect's charge goes from +2 to 0. (+2/0) lies 1.56 eV above the valence-band top and 0.84 eV below the conduction-band bottom. It takes more than one electron at once, but there the charge +1 lies 0.06 eV higher, so near that a negative U isn't shown. No negative state was found to be stable in the gap.", "Counting from the valence-band top, the study from r²SCAN+rVV10's energies, in HSE06's gap of 2.32 eV on r²SCAN's structure, has (+2/0) at 1.53 eV.", "At a charge of +2, its 3 nearest Sn (at first 2.56 Å away) move about 0.3 Å outwards. At a charge of 0, its 3 nearest Sn (at first 2.56 Å away) move by up to 0.4 Å outwards and 0.5 Å inwards.", "The defect's own relaxation in HSE06 gained 0.01 eV at +2, 0.01 eV at +1 and 0.01 eV at 0.", "The following capture's numbers are only for information, and aren't settled, since one of its two states isn't counted as stable. At a charge of 0 the defect can capture a hole from the valence-band top, which frees 1.50 eV. The atoms then move, by 13.0 amu^½ Å in mass-weighted distance, and give 0.68 eV to phonons, so the emission peaks at 0.82 eV. Of that relaxation, 0.13 eV is the correction for the cell's size, mostly for the ions' polarisation beyond it. The motion and its forces are only those within the cell. By the forces that set off that motion, the phonons' mean energy is 23 meV, and so the Huang–Rhys factor is 29. That makes the band 0.29 eV wide at half its height in the cold, and 0.45 eV at 300 K. The two states' parabolas cross 0.25 eV up, which is the classical barrier to capture without light. Any error in HSE06's gap passes into these energies. This capture is at the level (+1/0), 1.50 eV above the valence-band top and 0.90 eV below the conduction-band bottom. That isn't among the levels above, since the state at a charge of +1 misses being stable by 0.06 eV where it comes nearest. In that state, with one unpaired electron and 67% of the atoms' spin on one Sn and two S, its 3 nearest Sn (at first 2.56 Å away) move by up to 0.3 Å outwards and 0.1 Å inwards.", "No run was made at a negative charge, since the search stops where PBEsol shows no level of the defect's own for more electrons, so such a state isn't ruled out."]}, "run_times": {"this_property": ["Our DFT code, r²SCAN single point, 2 runs (3 atoms): 4 s (196 k-points) and 5 s (700 k-points) on 4 vCPUs (AMD EPYC).", "Our DFT code, r²SCAN single point with band energies, 4 runs (3 atoms): from 3 s (196 k-points, bands at 32 k-points) to 4 s (288 k-points, bands at 4 k-points) on 4 vCPUs (AMD EPYC), summing to 15 s.", "Our DFT code, HSE06 single point with band energies (3 atoms, 196 k-points, bands at 6 k-points): 25 s on 16 vCPUs (AMD EPYC).", "Our DFT code, r²SCAN DFPT Γ-point phonons, permittivity and Born charges with their ground state (3 atoms, 243 k-points, 243-point k-mesh for the density and further k-points of its own for the field's response): 14 s on 4 vCPUs (AMD EPYC).", "pydefect, finite-size charge corrections, 12 runs: 2 to 4 s each on 4 vCPUs (AMD EPYC), summing to 28 s.", "Its runs, timed or not, include those on the perfect crystal, and the semilocal search for the defect's structures."]}}